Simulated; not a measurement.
{"film": "silicon-rich hydrogenated amorphous silicon nitride (SiN:H) with 13% H", "guest": "Ta", "charge": "0", "method": "Plane-wave PAW DFT in our DFT code, at Γ, in fixed periodic cells with one added atom of the guest. Many starts were proposed by a learned potential, and r²SCAN found every structure here, with a cutoff of 330 eV, coarse grids and a held total spin. Energies are single points at those structures, with a free spin and the program's search for lower electronic states, in r²SCAN, r²SCAN+rVV10 and PBEsol at 570 eV, and in HSE06 and DD-PBE0 at 510 eV. (The cutoffs are smooth, and the program's warnings quote their upper ends, 10% higher.) Another method may prefer another site, spin or path than r²SCAN's. DD-PBE0 is PBE0 with 1/ε∞ of exact exchange, here 0.25. A full shell with a wide gap was tested for a magnetic state only in r²SCAN. There is no spin–orbit coupling, and no thermal or zero-point term. A cell's highest filled and lowest empty Kohn–Sham levels are given where they lie at the guest, shifted for its images, which can put them outside the gap.", "cells": "The film is modelled by 5 periodic cells, with no surface, which were chosen from 12 for a low energy and a wide gap. Each was built from chosen groups, with no dangling bond, by Wooten, Winer and Weaire's bond switching on our own rough springs, at a chosen 2.6 g/cm³, so its chemistry is assumed, and a deposited film has more defects. The learned potential PET-MAD-S 1.6 then relaxed each, with or without a brief anneal, and kept whichever of 50 or more local disturbances lowered it, and r²SCAN+rVV10 relaxed it to zero stress. This record uses 2 of them.", "check_against_measurements": "This film and charge haven't been checked. In the method's main check, which it missed, singly charged ions' barriers in SiO₂ and As₂Se₃ were about a quarter too low. Six looser comparisons were from 56% too low to 31% too high, and four disputed or doubtful measurements were missed by factors of 2 to 9.", "known_errors": "Cells' barriers scatter by a median 21% of their mean. A missed chain leaves a barrier too high, and a missed site too low. Searched twice as hard from another seed, 11 barriers under 2.8 eV moved by a mean of 7% (37% at worst). Higher ones are usually too high: 11 moved by a mean of 12% (39% at worst), mostly downwards. The RPA, at r²SCAN's structures, differed from 113 full shells' barriers by a mean of 4%, and VASP's r²SCAN from 14 barriers by 1%. In cells four times as large, 9 barriers at charge +1 moved by a mean of 1.4%, and 3 other saddles weren't found again. Real films have rarer and deeper traps, and other defects, than a few small cells do.", "film_alone": {"atoms_in_a_cell": {"Si": 52, "N": 56, "H": 16}, "density_g_per_cm3": 2.63, "r²SCAN_permittivity_at_Γ_as_a_median_of_three_cells": {"static": 7.06, "optical": 4.07}, "gap_at_Γ_eV": {"r²SCAN": 2.62, "r²SCAN+rVV10": 2.59, "PBEsol": 2.21, "HSE06": 3.29, "DD-PBE0": 4.03}, "flaws_summed_over_these_cells": {"Si with 3 bonds": 2}}, "definitions": "A cell's barrier is the highest top on the lowest chain of hops found that takes the guest from its lowest site to a site at least 10 Å away, and counts from the lowest site. The search, in r²SCAN, pulled the guest from the low sites in many directions, ran elastic bands between some of them, converged the saddles that mattered, and relaxed to both sides of each. The other methods were run only at the first site and r²SCAN's one or two highest tops, so they can miss their own highest. It's that atom's own barrier, with no field and no other defect. The charge is the whole cell's, and the barrier has no correction for its images. The film's strain energy is that of its atoms as they stand, with the guest taken away, over the untouched film. Its lasting change compares the last site with the first, each emptied and relaxed. Two of the film's atoms count as bonded up to 0.33 Å over their covalent radii's sum, unless both are Si, Ge, B or P and they share two or more N, O or C neighbours. A bond is listed as broken or made only if their distance also changes by over 0.5 Å, and a metal's contacts with metals, Si or Ge aren't listed.", "this_charge's_mean_energy_over_the_stablest_at_mid-gap_eV": {"r²SCAN": 0.0, "HSE06": 0.0}, "mean_barrier_eV": {"r²SCAN": 4.17, "r²SCAN+rVV10": 4.15, "PBEsol": 3.85, "HSE06": 4.18, "DD-PBE0": 4.2}, "methods_spread_percent_of_r²SCAN's": 8, "methods_agree_on_the_cells'_order": true, "rates": {"about": "log₁₀ of the rate a second of such a move, from each method's mean barrier, with an assumed prefactor of 10¹³ a second, no field, and the film and the charge unchanged. An error of 0.2 eV is 1.5 powers of ten at 400 °C.", "100 °C": {"r²SCAN": -43.3, "r²SCAN+rVV10": -43.1, "PBEsol": -39.0, "HSE06": -43.5, "DD-PBE0": -43.7, "r²SCAN's_slowest_and_fastest_cells": [-47.5, -39.0]}, "400 °C": {"r²SCAN": -18.2, "r²SCAN+rVV10": -18.1, "PBEsol": -15.8, "HSE06": -18.3, "DD-PBE0": -18.4, "r²SCAN's_slowest_and_fastest_cells": [-20.5, -15.8]}}, "by_cell": {"cell 1": {"search": "11 paths that a learned potential proposed, 649 pulls (266 of them drawing together atoms of the film that had lost a bond) and 15 bands met 430 sites and 86 converged saddles, in 32,057 force calls, of which the last 2,563 gained little or nothing.", "barrier_eV": {"r²SCAN": 3.85, "r²SCAN+rVV10": 3.86, "PBEsol": 3.46, "HSE06": 3.84, "DD-PBE0": 3.87}, "r²SCAN": {"lowest_site": {"film's_bonds_changed": {"broken": {"Si–H": 1, "Si–Si": 1, "Si–N": 3}, "made": {"Si–Si": 1, "Si–H": 1}}, "neighbours_Å": "N 2.00, N 2.00, N 2.01, Si 2.60, Si 2.68, N 2.88, N 2.98", "cell's_moment_μB": 1.0, "guest's_Hirshfeld_moment_μB": 0.08, "highest_filled_level": {"over_the_film's_valence_edge_eV": 0.48, "share_on_the_guest": 0.06}, "lowest_empty_level": {"over_the_film's_valence_edge_eV": 1.74, "share_on_the_guest": 0.23}, "film's_strain_energy_eV": 11.33, "atoms_within_3.6_Å_of_the_guest_xyz": "N 1.65 -0.91 -0.67; N -0.94 -1.09 1.39; N -0.31 1.18 -1.60; Si 0.21 2.37 1.06; Si -1.48 -1.41 -1.73; H -0.29 2.20 -1.55; N -2.82 0.50 0.28; N 1.73 -1.35 2.03; Si -2.60 -1.18 0.91; Si 0.16 -2.17 2.10; Si 2.62 -1.68 0.58; Si -0.03 0.57 -3.16; Si 2.20 -0.99 -2.33; N -0.77 -0.99 -3.24"}, "highest_top": {"distance_from_the_lowest_site_Å": 7.5, "film's_bonds_changed_since_then": {"broken": {"Si–Si": 2, "Si–N": 1, "Si–H": 2}, "made": {"Si–H": 2, "Si–Si": 1, "Si–N": 3}}, "neighbours_Å": "N 2.00, N 2.05, N 2.33, Si 2.42, Si 2.45, N 2.56", "cell's_moment_μB": 1.0, "guest's_Hirshfeld_moment_μB": 0.26, "highest_filled_level": {"over_the_film's_valence_edge_eV": 1.51, "share_on_the_guest": 0.27}, "lowest_empty_level": {"over_the_film's_valence_edge_eV": 2.42, "share_on_the_guest": 0.23}, "film's_strain_energy_eV": 6.12, "atoms_within_3.6_Å_of_the_guest_xyz": "N -1.39 -1.32 0.57; N 1.58 -0.76 -1.05; N 0.98 2.10 0.25; Si 0.05 -0.43 -2.38; Si -0.51 2.23 -0.86; N -1.99 1.61 0.11; Si -0.48 -2.44 1.42; N 1.17 -2.70 0.94; Si 1.77 -2.47 -0.68; H -0.57 2.02 -2.33; N -0.57 1.99 2.57; Si 0.92 2.55 1.92; Si 3.05 0.12 -1.43; Si -3.02 -1.58 0.20; Si -2.18 2.06 1.87"}, "hops": [{"top_eV": 3.78, "neighbours_at_the_top_Å": "N 1.92, N 2.16, Si 2.42, N 2.78, Si 3.02, Si 3.03", "next_site_eV": 1.91, "neighbours_there_Å": "H 1.77, N 1.94, N 2.37, Si 2.45, Si 2.64, N 3.00", "guest_moves_Å": 2.1, "film's_largest_move_Å": 3.0, "lesser_sites_passed": 7}, {"top_eV": 3.83, "neighbours_at_the_top_Å": "H 2.02, N 2.05, H 2.22, N 2.31, Si 2.50, Si 2.52", "next_site_eV": 1.93, "neighbours_there_Å": "H 1.76, N 1.95, N 2.65, Si 2.71, N 2.76, Si 2.81", "guest_moves_Å": 2.7, "film's_largest_move_Å": 2.3, "lesser_sites_passed": 3}, {"top_eV": 3.83, "neighbours_at_the_top_Å": "H 1.76, H 1.78, N 2.31, Si 2.61, N 2.95", "next_site_eV": 1.69, "neighbours_there_Å": "H 1.80, N 2.20, N 2.39, Si 2.49, Si 2.54, N 2.56, Si 2.63", "guest_moves_Å": 4.1, "film's_largest_move_Å": 2.2, "lesser_sites_passed": 7}, {"top_eV": 3.12, "neighbours_at_the_top_Å": "H 1.78, H 2.03, N 2.08, N 2.26, Si 2.37, N 2.88", "next_site_eV": 1.53, "neighbours_there_Å": "H 1.80, N 2.01, N 2.07, Si 2.48, N 2.63, N 2.65", "guest_moves_Å": 2.2, "film's_largest_move_Å": 2.5, "lesser_sites_passed": 4}, {"top_eV": 3.85, "neighbours_at_the_top_Å": "N 2.00, N 2.05, N 2.33, Si 2.42, Si 2.45, N 2.56", "next_site_eV": 1.27, "neighbours_there_Å": "N 1.97, N 1.98, N 2.06, Si 2.52, Si 2.66", "guest_moves_Å": 2.4, "film's_largest_move_Å": 2.6, "lesser_sites_passed": 8}, {"top_eV": 3.42, "neighbours_at_the_top_Å": "N 1.94, N 1.96, N 2.20, Si 2.37, N 2.62, Si 2.93", "next_site_eV": 2.64, "neighbours_there_Å": "H 1.93, N 2.01, N 2.08, Si 2.46, N 2.73, Si 3.28", "guest_moves_Å": 2.1, "film's_largest_move_Å": 3.4, "lesser_sites_passed": 2}], "film's_bonds_changed_at_the_end": {"broken": {"Si–Si": 1, "Si–H": 1, "Si–N": 2}, "made": {"Si–H": 1, "Si–Si": 1, "Si–N": 3}}, "lasting_change_in_the_film_eV": -5.59}}, "cell 2": {"search": "9 paths that a learned potential proposed, 355 pulls (144 of them drawing together atoms of the film that had lost a bond) and 7 bands met 236 sites and 44 converged saddles, in 16,911 force calls, of which the last 7,284 gained little or nothing.", "barrier_eV": {"r²SCAN": 4.48, "r²SCAN+rVV10": 4.44, "PBEsol": 4.24, "HSE06": 4.53, "DD-PBE0": 4.54}, "r²SCAN": {"lowest_site": {"film's_bonds_changed": {"broken": {"Si–N": 2, "Si–H": 2}, "made": {"Si–Si": 1, "Si–H": 1}}, "neighbours_Å": "H 1.74, N 2.14, N 2.17, N 2.28, Si 2.44, Si 2.65, Si 3.22", "cell's_moment_μB": 1.0, "guest's_Hirshfeld_moment_μB": 0.58, "highest_filled_level": {"over_the_film's_valence_edge_eV": 0.5, "share_on_the_guest": 0.37}, "lowest_empty_level": {"over_the_film's_valence_edge_eV": 1.75, "share_on_the_guest": 0.38}, "film's_strain_energy_eV": 6.68, "atoms_within_3.6_Å_of_the_guest_xyz": "H -0.79 1.45 0.53; N 1.59 1.13 -0.89; N -0.70 -1.21 1.66; N 2.04 -0.87 0.54; Si -1.00 0.67 -2.12; Si -2.64 -0.12 -0.23; Si 2.58 -0.23 -0.99; Si -0.12 -0.07 2.81; H 2.03 -1.87 0.69; Si 2.16 0.07 2.04; N -0.18 -2.84 -1.25; Si 0.43 -1.87 -2.59; N 2.01 -1.47 -2.06; N -0.83 -0.76 -3.07; N -2.81 -1.88 -0.56; N -1.12 1.34 3.03"}, "highest_top": {"distance_from_the_lowest_site_Å": 3.6, "film's_bonds_changed_since_then": {"broken": {"Si–Si": 1, "Si–H": 2}, "made": {"Si–N": 1, "Si–H": 2}}, "neighbours_Å": "H 1.74, N 2.17, N 2.25, Si 2.42, N 2.60, N 2.80", "cell's_moment_μB": 1.0, "guest's_Hirshfeld_moment_μB": 1.17, "highest_filled_level": {"over_the_film's_valence_edge_eV": 1.07, "share_on_the_guest": 0.5}, "lowest_empty_level": {"over_the_film's_valence_edge_eV": 1.99, "share_on_the_guest": 0.39}, "film's_strain_energy_eV": 5.95, "atoms_within_3.6_Å_of_the_guest_xyz": "H 1.67 -0.14 -0.47; N -0.05 0.71 2.05; N 0.34 -1.85 1.23; Si -0.73 -0.17 -2.29; N -0.79 2.48 0.15; Si 0.89 -0.64 2.43; Si 0.31 2.26 1.49; Si -1.25 -2.34 0.69; N -2.51 -1.17 0.45; Si -0.33 2.58 -1.56; N 1.92 2.24 0.93; Si -2.77 0.25 1.46; N 1.35 2.39 -1.72; N 2.57 -0.28 2.06; N -0.95 1.52 -2.78; Si 1.13 -1.45 -2.98"}, "hops": [{"top_eV": 3.2, "neighbours_at_the_top_Å": "H 1.97, N 2.17, Si 2.22, N 2.25, N 2.36, Si 2.56", "next_site_eV": 2.04, "neighbours_there_Å": "N 2.08, N 2.15, N 2.38, Si 2.47, N 2.51, Si 2.59, N 2.67", "guest_moves_Å": 2.1, "film's_largest_move_Å": 2.6, "lesser_sites_passed": 4}, {"top_eV": 4.28, "neighbours_at_the_top_Å": "H 2.08, N 2.09, N 2.15, N 2.26, Si 2.27, N 2.31, Si 2.54", "next_site_eV": 0.89, "neighbours_there_Å": "N 1.96, N 2.03, N 2.10, N 2.32, Si 2.39", "guest_moves_Å": 0.9, "film's_largest_move_Å": 2.8, "lesser_sites_passed": 5}, {"top_eV": 2.96, "neighbours_at_the_top_Å": "H 1.80, N 2.06, N 2.25, N 2.31, N 2.41, Si 2.48, N 2.55", "next_site_eV": 2.24, "neighbours_there_Å": "H 1.79, N 2.20, N 2.22, N 2.28, Si 2.42, N 2.44, Si 2.46", "guest_moves_Å": 1.2, "film's_largest_move_Å": 1.8, "lesser_sites_passed": 1}, {"top_eV": 4.48, "neighbours_at_the_top_Å": "H 1.74, N 2.17, N 2.25, Si 2.42, N 2.60, N 2.80", "next_site_eV": 2.79, "neighbours_there_Å": "H 1.76, N 2.26, N 2.27, Si 2.31, N 2.38, Si 2.44", "guest_moves_Å": 3.0, "film's_largest_move_Å": 1.1, "lesser_sites_passed": 3}, {"top_eV": 3.64, "neighbours_at_the_top_Å": "H 1.86, N 2.35, N 2.40, Si 2.46, Si 2.52", "next_site_eV": 1.71, "neighbours_there_Å": "N 2.22, N 2.33, N 2.36, Si 2.46, Si 2.51, Si 2.59, N 2.59", "guest_moves_Å": 3.4, "film's_largest_move_Å": 1.6, "lesser_sites_passed": 4}, {"top_eV": 4.06, "neighbours_at_the_top_Å": "N 1.91, N 2.12, N 2.45, Si 2.46, N 2.80", "next_site_eV": 1.67, "neighbours_there_Å": "N 1.96, N 2.20, N 2.23, Si 2.42, N 2.93", "guest_moves_Å": 3.4, "film's_largest_move_Å": 1.5, "lesser_sites_passed": 4}], "film's_bonds_changed_at_the_end": {"broken": {"Si–Si": 1, "Si–H": 1, "Si–N": 1}, "made": {"Si–N": 2, "Si–H": 1, "Si–Si": 1}}, "lasting_change_in_the_film_eV": -0.82}}}, "doubts": ["Some of these results are doubtful; see the notes after them."], "notes_on_the_results": {"doubts": ["At the lowest site in cell 2, the guest binds to or undoes a flaw of the cell's own (Si with 3 bonds), which may hold some of the charge, and may be rarer in a real film."]}, "run_times": ["further relaxations at one charge, in r²SCAN at the searches' cutoff, in our DFT code, 2 runs (125 atoms): 160 to 222 s each on one H100.", "a stretch of the search for hops, in r²SCAN at the searches' cutoff, in our DFT code, 5 runs (125 atoms): 874 to 4,027 s each on one H100.", "searches for saddles and their ends with a learned potential, and not DFT, 4 runs (125 atoms): 335 to 671 s each on one shared H100.", "saddles from proposed paths, in r²SCAN at the searches' cutoff, in our DFT code, 2 runs (125 atoms): 567 to 750 s each on one H100.", "bands that could complete a lower chain, in r²SCAN at the searches' cutoff, in our DFT code (125 atoms): 89 s on one H100.", "single points in r²SCAN, with the search for lower states, in our DFT code, 8 runs (124 to 125 atoms): 48 to 622 s each on 8 vCPUs (AMD EPYC 9755).", "single points in r²SCAN, then r²SCAN+rVV10, then PBEsol, with the search for lower states, in our DFT code, 6 runs (125 atoms): 200 to 341 s each on 8 vCPUs (AMD EPYC 9755).", "single points in HSE06, then DD-PBE0, with the search for lower states, in our DFT code, 3 runs (125 atoms): 27 to 38 s each on one H100.", "relaxations of the film with the guest taken out, in r²SCAN at the searches' cutoff, in our DFT code, 2 runs (124 atoms): 264 to 448 s each on 4 vCPUs (AMD EPYC 9755).", "single points in HSE06, then DD-PBE0, with the search for lower states, in our DFT code, 3 runs (125 atoms): 686 to 1,047 s each on 16 vCPUs (AMD EPYC 9755, Intel Xeon 6975P-C)."]}